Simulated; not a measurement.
{"formula": "La2RhPd3Sb4", "space_group": "P-4m2", "property": "orbital make-up of the electronic states", "method": {"name": "r²SCAN, with Löwdin's projections of the states", "program": "our DFT code", "known_error": "In our tests on 61 crystals, our DFT code and VASP agreed within 0.05 eV on a centre and 1 point on a share nine times in ten, but another choice of orbitals often changes a share by 10 to 60% of itself, and typically moves a centre by 0.1 eV, or by 0.3 for an early metal's d and 0.7 for a metal's p."}, "notes": ["Our DFT code projects the states on free atoms' orbitals, made orthogonal by Löwdin's method, and our own script averages over energy, so counts and shares are approximate.", "A shell's centre is the mean energy of the middle 80% of its filled states, over all its element's atoms, and its marks are the means around their 10% and 90% points. Its count includes its share of the bonds, so a formally empty shell has one too.", "Energies are from the Fermi level, and states are counted down to −12 eV, or −17 for La 5d, Sb 5s and Sb 5p. A shell may have gaps between its marks, so its centre is a mean and needn't be a level. Weight in a distant band can pull a mark far out, and the centre too.", "Densities of states are of both spins, and are converged to about 5%, except beside narrow peaks and in dips. Those at the Fermi level are averaged over about 0.1 eV, so beside a steep edge they take in its tail.", "The rest of the states lies in shells that aren't named, such as most elements' outer s, or in no orbital, as between the atoms. Most metals' empty p shells aren't projected on, so their neighbours' counts and shares take in part of that weight.", "The d shell of La is wide enough to take in part of the neighbours' states, so its weight in the filled states and at the Fermi level can be too high.", "The f shell of La is empty in the free atom, so its count is mixed in from other states, and its weight in the filled states and at the Fermi level depends much on the projection.", "These states are calculated without spin–orbit coupling, which would split Sb 5p."], "values": {"filled_shells": {"La 5d": {"electrons_per_atom": 2.1, "centre_eV": -2.43, "lower_mark_eV": null, "upper_mark_eV": -0.3}, "La 4f": {"electrons_per_atom": 0.2, "centre_eV": -1.74, "lower_mark_eV": -4.8, "upper_mark_eV": -0.2}, "Rh 4d": {"electrons_per_atom": 8.5, "centre_eV": -2.21, "lower_mark_eV": -4.1, "upper_mark_eV": -0.6}, "Pd 4d": {"electrons_per_atom": 9.3, "centre_eV": -3.64, "lower_mark_eV": -5.1, "upper_mark_eV": -1.9}, "Sb 5s": {"electrons_per_atom": 1.6, "centre_eV": -9.93, "lower_mark_eV": -11.3, "upper_mark_eV": -4.1}, "Sb 5p": {"electrons_per_atom": 3.4, "centre_eV": -3.66, "lower_mark_eV": -5.8, "upper_mark_eV": -0.8}}, "states_at_the_fermi_level_per_eV_per_atom": 0.41, "mean_states_per_eV_per_atom_in_ranges_from_the_fermi_level": {"−1.5 to 0 eV": 0.58, "−0.3 to 0 eV": 0.54, "0 to 0.3 eV": 0.43, "0 to 1.5 eV": 0.43}, "shares_at_the_fermi_level_percent": {"Sb 5p": 28, "La 5d": 25, "Rh 4d": 19, "Pd 4d": 14, "La 4f": 4, "Sb 5s": 4, "the rest": 6}, "states_at_the_fermi_level_per_eV_per_atom_of_its_element": {"La 5d": 0.51, "La 4f": 0.084, "Rh 4d": 0.78, "Pd 4d": 0.19, "Sb 5s": 0.038, "Sb 5p": 0.29}}, "structure": {"cell": {"a": 4.646, "c": 10.529}, "sites": [["La", "2g", 0, 0.5, 0.2397], ["Rh", "1a", 0, 0, 0], ["Pd", "1b", 0.5, 0.5, 0], ["Pd", "2g", 0, 0.5, 0.6277], ["Sb", "1c", 0.5, 0.5, 0.5], ["Sb", "1d", 0, 0, 0.5], ["Sb", "2g", 0, 0.5, 0.8754]], "relaxed_in": "r²SCAN", "starting_structure": "a calculated one from the Alexandria database"}, "ground_state": {"method": "r²SCAN", "program": "our DFT code", "energy_above_hull_meV_per_atom": 46, "magnetic_order": "none"}, "notes_on_the_results": {"notes": ["Part of La 5d lies far down, among the s bands, which pull its lower mark down to −7.5 eV, so that isn't given as a value.", "Within 1.5 eV of the Fermi level the density of states, per eV and atom and averaged over about 0.1 eV, is highest (0.99) at the upper end of that range. Within 1.5 eV of the Fermi level it is lowest (0.31) at +1.15 eV."]}, "run_times": {"this_property": ["Our DFT code, r²SCAN single point with density of states (10 atoms, 256 k-points, 1,372-point k-mesh for the density of states): 43 s on 16 vCPUs (AMD EPYC)."]}}